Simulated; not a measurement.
{"formula": "Mo4P3", "space_group": "Pnma", "property": "electric field gradients and quadrupole couplings", "method": {"name": "r²SCAN", "program": "dft", "known_error": "In our tests on 74 crystals, 83 quadrupole couplings of various elements lay typically 10% from the measured ones, and within 25% four times in five, though small ones can be far off."}, "notes": ["The gradients are for atoms at rest. Vzz is the tensor's principal value of largest size. A coupling is the size of eQVzz/h, for the isotope's tabulated quadrupole moment Q (Stone, IAEA, INDC(NDS)-0833, 2021). A site's number counts its element's sites in the structure's order."], "caution": "Some of these results are doubtful; see the notes after them.", "structure": {"cell": {"a": 12.444, "b": 3.169, "c": 20.389}, "sites": [["Mo", "4c", 0.0086, 0.25, 0.1721], ["Mo", "4c", 0.0951, 0.25, 0.5338], ["Mo", "4c", 0.1198, 0.25, 0.3107], ["Mo", "4c", 0.1961, 0.25, 0.7728], ["Mo", "4c", 0.2981, 0.25, 0.6134], ["Mo", "4c", 0.2976, 0.25, 0.9152], ["Mo", "4c", 0.3841, 0.25, 0.1464], ["Mo", "4c", 0.401, 0.25, 0.4725], ["P", "4c", 0.0175, 0.25, 0.7253], ["P", "4c", 0.0415, 0.25, 0.4196], ["P", "4c", 0.1988, 0.25, 0.2046], ["P", "4c", 0.2462, 0.25, 0.0275], ["P", "4c", 0.32, 0.25, 0.3628], ["P", "4c", 0.4824, 0.25, 0.581]], "relaxed_in": "r²SCAN", "starting_structure": "a measured one from the Crystallography Open Database"}, "values": {"sites": {"Mo1": {"Vzz_1e21_V_per_m2": -5.4, "asymmetry": 0.33, "Vzz_axis": "at 65° to its shortest bond (to P)", "isotope": "95Mo", "quadrupole_coupling_size_MHz": 2.87, "highest_NQR_line_MHz": 0.845}, "Mo2": {"Vzz_1e21_V_per_m2": -8.62, "asymmetry": 0.64, "Vzz_axis": "towards a neighbouring P", "isotope": "95Mo", "quadrupole_coupling_size_MHz": 4.59, "highest_NQR_line_MHz": 1.29}, "Mo3": {"Vzz_1e21_V_per_m2": -5.62, "asymmetry": 0.67, "Vzz_axis": "towards a neighbouring P", "isotope": "95Mo", "quadrupole_coupling_size_MHz": 2.99, "highest_NQR_line_MHz": 0.835}, "Mo4": {"Vzz_1e21_V_per_m2": -6.39, "asymmetry": 0.17, "Vzz_axis": "towards a neighbouring P", "isotope": "95Mo", "quadrupole_coupling_size_MHz": 3.4, "highest_NQR_line_MHz": 1.01}, "Mo5": {"Vzz_1e21_V_per_m2": -4.73, "asymmetry": 0.96, "Vzz_axis": "along a", "isotope": "95Mo", "quadrupole_coupling_size_MHz": 2.52, "highest_NQR_line_MHz": 0.67}, "Mo6": {"Vzz_1e21_V_per_m2": -7.01, "asymmetry": 0.58, "Vzz_axis": "towards a neighbouring P", "isotope": "95Mo", "quadrupole_coupling_size_MHz": 3.73, "highest_NQR_line_MHz": 1.06}, "Mo7": {"Vzz_1e21_V_per_m2": -5.32, "asymmetry": 0.52, "Vzz_axis": "towards a neighbouring P", "isotope": "95Mo", "quadrupole_coupling_size_MHz": 2.83, "highest_NQR_line_MHz": 0.81}, "Mo8": {"Vzz_1e21_V_per_m2": -4.94, "asymmetry": 0.56, "Vzz_axis": "at 66° to its shortest bond (to P)", "isotope": "95Mo", "quadrupole_coupling_size_MHz": 2.63, "highest_NQR_line_MHz": 0.746}, "P1": {"Vzz_1e21_V_per_m2": -3.12, "asymmetry": 0.09}, "P2": {"Vzz_1e21_V_per_m2": 3.05, "asymmetry": 0.77}, "P3": {"Vzz_1e21_V_per_m2": -1.79, "asymmetry": 0.25}, "P4": {"Vzz_1e21_V_per_m2": -3.56, "asymmetry": 0.7}, "P5": {"Vzz_1e21_V_per_m2": 2.07, "asymmetry": 0.89}, "P6": {"Vzz_1e21_V_per_m2": -1.66, "asymmetry": 0.04}}}, "ground_state": {"method": "r²SCAN", "program": "dft", "energy_above_hull_meV_per_atom": 23, "magnetic_order": "none"}, "notes_on_the_results": {"notes": ["By Löwdin's projections, Mo2's d orbitals hold 5.45 electrons, and dxy + dx²−y² − (dxz + dyz)/2 − dz² is −0.13, with z along the axis of Vzz; Mo4's d orbitals hold 5.50 electrons, and dxy + dx²−y² − (dxz + dyz)/2 − dz² is −0.13, with z along the axis of Vzz; Mo6's d orbitals hold 5.49 electrons, and dxy + dx²−y² − (dxz + dyz)/2 − dz² is −0.11, with z along the axis of Vzz. These counts move charge from anions to cations, so they compare only between sites with like neighbours, and to about 0.03 electron. A positive imbalance makes Vzz more positive, but uneven p orbitals, which aren't counted, often outweigh it.", "At P1, P2, P3, P4, P5 and P6, a coarser mesh of k-points may change the gradient by up to a quarter, or by 0.04 × 10²¹ V/m² where it is small.", "Where the asymmetry is near 1, Vzz's sign and axis say little."]}, "run_times": {"this_property": ["r²SCAN single point with electric field gradients, 2 runs (56 atoms): 47 s (66 k-points) and 72 s (132 k-points) on 16 vCPUs (AMD EPYC).", "r²SCAN single point (56 atoms, 120 k-points): 2.1 min on 16 vCPUs (AMD EPYC).", "Together these used 65 vCPU-minutes."]}}